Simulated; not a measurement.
{"formula": "V2Mo2O11", "space_group": "R-3m", "property": "electric field gradients and quadrupole couplings", "method": {"name": "r²SCAN+rVV10", "program": "dft", "known_error": "In our tests on 74 crystals, 83 quadrupole couplings of various elements lay typically 10% from the measured ones, and within 25% four times in five, though small ones can be far off."}, "notes": ["The gradients are for atoms at rest. Vzz is the tensor's principal value of largest size. A coupling is the size of eQVzz/h, for the isotope's tabulated quadrupole moment Q (Stone, IAEA, INDC(NDS)-0833, 2021). A site's number counts its element's sites in the structure's order."], "caution": "The crystal's structure or ground state is in some doubt; see the notes after the results.", "values": {"sites": {"V": {"Vzz_1e21_V_per_m2": 1.27, "asymmetry": 0.0, "Vzz_axis": "along c", "isotope": "51V", "quadrupole_coupling_size_MHz": 1.6, "highest_NQR_line_MHz": 0.343}, "Mo": {"Vzz_1e21_V_per_m2": -3.93, "asymmetry": 0.0, "isotope": "95Mo", "quadrupole_coupling_size_MHz": 2.09, "highest_NQR_line_MHz": 0.627}, "O1": {"Vzz_1e21_V_per_m2": 0.67, "asymmetry": 0.0, "isotope": "17O", "quadrupole_coupling_size_MHz": 0.416, "highest_NQR_line_MHz": 0.125}, "O2": {"Vzz_1e21_V_per_m2": 3.12, "asymmetry": 0.23, "isotope": "17O", "quadrupole_coupling_size_MHz": 1.93, "highest_NQR_line_MHz": 0.574}, "O3": {"Vzz_1e21_V_per_m2": 5.14, "asymmetry": 0.32, "isotope": "17O", "quadrupole_coupling_size_MHz": 3.18, "highest_NQR_line_MHz": 0.936}}}, "structure": {"cell": {"a": 5.393, "c": 24.456}, "sites": [["V", "6c", 0, 0, 0.1304], ["Mo", "6c", 0, 0, 0.387], ["O", "6c", 0, 0, 0.317], ["O", "9d", 0.5, 0, 0.5], ["O", "18h", 0.1559, 0.8441, 0.0795]], "relaxed_in": "r²SCAN+rVV10", "starting_structure": "a calculated one from the Open Quantum Materials Database"}, "ground_state": {"method": "r²SCAN+rVV10", "program": "dft", "energy_above_hull_meV_per_atom": 114, "magnetic_order": "none"}, "notes_on_the_results": {"notes": ["By Löwdin's projections, V's d orbitals hold 3.11 electrons, and dxy + dx²−y² − (dxz + dyz)/2 − dz² is +0.03, with z along the axis of Vzz. These counts move charge from anions to cations, so they compare only between sites with like neighbours, and to about 0.03 electron. A positive imbalance makes Vzz more positive, but uneven p orbitals, which aren't counted, often outweigh it.", "The remaining notes are on the crystal's structure and ground state.", "At its size, the gap in r²SCAN+rVV10 is typically 20 to 40% too narrow, by our tests, and can be under half the real one."]}, "run_times": {"this_property": ["r²SCAN+rVV10 single point with electric field gradients (15 atoms, 196 k-points): 18 s on 4 vCPUs (AMD EPYC).", "r²SCAN+rVV10 single point (15 atoms, 196 k-points): 15 s on 4 vCPUs (AMD EPYC).", "Together these used 2.2 vCPU-minutes."]}}